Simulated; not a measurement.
{"molecule": "RuI2(CO)", "what": "The cross section and rate for the ionisation of carbonyldiiodoruthenium by electrons, with its polarisability, in the gas", "formula": "CI2ORu", "ligands": {"CO": "carbonyl"}, "about": "Each species is calculated as one molecule in vacuum, in its lowest form found. Molecules are chosen to fill series, and some have never been made.", "series": ["The ions of Ru(CO)X2, in the gas", "The ions of RuIₙ(CO), in the gas", "The ions of RuI2(CO)ₙ, in the gas"], "method": {"structure": "The lowest form found of the neutral, a triplet, from starts that the learned potential OrbMol-v2 proposed. It was relaxed in ωB97X-D3(BJ), in PySCF.", "cross_section": "The binary-encounter-Bethe (BEB) model of Kim and Rudd (Phys. Rev. A 50, 3954), a formula with no fitted constant, on the binding and kinetic energies of Hartree–Fock orbitals from PySCF 2.15.1. Those are in def2-TZVP. The level with the largest share (88%) of the orbital that ωB97X-D3(BJ)'s ion lacks is moved to ωB97M-V's vertical ionisation energy, as is any that lies above that, and the others keep Hartree–Fock's energies, which are often too deep. The rates depend strongly on those levels, so they're rougher than the peak. It's the total over all the ions that a collision gives, but leaves out excitation followed by autoionisation. Orbitals of like energies are listed together. Atoms beyond Ne have that basis uncontracted, and SBKJC core potentials, after Huo and Kim (Chem. Phys. Lett. 319, 576). Ionisation from those cores is left out.", "on_G₀W₀'s_levels": "The same sum, on ωB97X-D3(BJ)'s orbitals in that basis, with their binding energies from PySCF's G₀W₀ (density-fitted, by analytic continuation), and with no level moved. Each estimates a band of the photoelectron spectrum, without spin–orbit coupling, though beyond about 20 eV a real band often breaks up into satellites. Levels that DFT puts deeper than 40 eV only keep DFT's energies, and are marked so. A level's make-up is Löwdin's, in the free atoms' orbitals. Each spin has levels of its own, which only roughly stand for the ion's multiplets.", "dipole_and_polarisability": "ωB97M-V without its VV10 term, in PySCF, with all electrons in x2c-TZVPPall and diffuse functions. The polarisability is the electronic part alone, from the dipole in small static fields."}, "checks_against_measurements": ["On 1 measured peak cross section of a transition metal's compound, BEB on Hartree–Fock's levels is off by 0.30 Å² (2.0%), but that is too few to judge. BEB on G₀W₀'s levels is off by 9.7%.", "The rates, and the cross sections away from the peak, aren't checked.", "On 23 measured first photoelectron bands of transition metals' compounds (mostly closed shells), G₀W₀ is off by a mean of 0.25 eV (2.6%) and at most 0.7 eV, which passes the limit of 5% that was set beforehand. Their deeper levels aren't checked.", "On 16 measured polarisabilities (of hydrides, halides, three metallocenes and OsO4), ωB97M-V is off by a mean of 0.31 Å³ (3.6%), which passes the limit of 6% that was set beforehand, as do its trends. It had no case like this one, so this counts as unchecked."], "vertical_ionisation_energy_eV": {"ωB97M-V": 8.83, "PBE0-D3(BJ)": 8.51, "r²SCAN-D4": 8.32, "B2GP-PLYP-D3(BJ)": 8.45, "CCSD(T)": 8.56}, "Hartree–Fock_orbitals_[binding_eV,kinetic_eV,electrons]": [[9.4, 24.0, 1, "moved to the ionisation energy"], [9.6, 19.6, 1], [9.8, 19.0, 1], [10.2, 12.6, 1], [10.5, 12.9, 3], [10.6, 14.5, 1], [10.8, 16.8, 2], [12.4, 27.9, 1], [12.8, 20.5, 1], [13.1, 66.0, 1], [13.9, 55.2, 1], [14.6, 68.5, 1], [15.5, 61.6, 2], [16.3, 66.1, 1], [18.8, 52.0, 4], [19.6, 56.3, 2], [23.2, 67.3, 2], [23.9, 11.0, 2], [24.3, 12.6, 2], [42.3, 77.8, 2], [59.9, 60.6, 2], [62.1, 59.4, 1], [64.7, 59.9, 2], [65.9, 59.9, 1], [88.5, 37.4, 1], [92.1, 37.2, 1], [311.2, 436.1, 2], [563.3, 794.5, 2]], "BEB_cross_section_Å²": {"10 eV": 0.173, "12 eV": 1.66, "15 eV": 4.44, "20 eV": 8.3, "30 eV": 13.2, "50 eV": 16.4, "70 eV": 16.7, "100 eV": 15.8, "200 eV": 12.2, "500 eV": 7.07, "1000 eV": 4.27}, "its_peak": {"eV": 64, "Å²": 16.7}, "BEB_rate_coefficient_for_Maxwellian_electrons_m³_per_s": {"kT = 2 eV": {"value": 7.7e-16, "with_the_methods'_highest_and_lowest_ionisation_energies": [7.7e-16, 8.4e-16]}, "kT = 3 eV": {"value": 5.6e-15, "with_the_methods'_highest_and_lowest_ionisation_energies": [5.6e-15, 5.8e-15]}, "kT = 5 eV": {"value": 3.1e-14, "with_the_methods'_highest_and_lowest_ionisation_energies": [3.1e-14, 3.2e-14]}, "kT = 10 eV": {"value": 1.4e-13, "with_the_methods'_highest_and_lowest_ionisation_energies": [1.4e-13, 1.4e-13]}}, "on_G₀W₀'s_levels": {"G₀W₀_levels_[binding_eV,kinetic_eV,electrons,make-up]": [[8.7, 29.9, 1, "77% I 5p, 21% Ru 4d"], [9.1, 26.8, 2, "84% I 5p"], [9.6, 13.1, 1, "97% I 5p"], [10.1, 13.6, 3, "97% I 5p"], [10.3, 17.6, 2, "93% I 5p"], [10.3, 21.7, 1, "72% I 5p, 27% Ru 4d"], [10.5, 65.0, 1, "85% Ru 4d"], [10.8, 45.1, 1, "52% Ru 4d, 28% I 5p"], [11.4, 66.6, 1, "86% Ru 4d"], [11.6, 48.6, 1, "63% Ru 4d, 24% I 5p"], [12.1, 24.4, 1, "64% I 5p, 25% Ru 4d"], [12.2, 55.0, 2, "76% Ru 4d"], [12.7, 41.9, 1, "56% Ru 4d, 38% I 5p"], [16.7, 52.1, 4, "59% O 2p, 32% C 2p"], [16.7, 59.8, 2, "34% O 2p, 20% Ru 4d"], [19.7, 67.0, 2, "39% O 2p, 26% C 2s"], [20.8, 11.3, 3, "93% I 5s"], [21.1, 11.6, 1, "84% I 5s"], [35.5, 78.9, 2, "57% O 2s"], [54.4, 60.4, 3, "99% Ru 4p", "DFT's"], [56.1, 60.3, 3, "99% Ru 4p", "DFT's"], [78.7, 37.5, 2, "97% Ru 4s", "DFT's"], [284.1, 435.3, 2, "99% C 1s", "DFT's"], [526.0, 793.7, 2, "100% O 1s", "DFT's"]], "BEB_cross_section_Å²": {"10 eV": 0.344, "12 eV": 2.27, "15 eV": 5.62, "20 eV": 10.0, "30 eV": 15.6, "50 eV": 19.1, "70 eV": 19.4, "100 eV": 18.3, "200 eV": 14.1, "500 eV": 8.1, "1000 eV": 4.88}, "its_peak": {"eV": 62, "Å²": 19.5}, "BEB_rate_coefficient_for_Maxwellian_electrons_m³_per_s": {"kT = 2 eV": 1e-15, "kT = 3 eV": 7.2e-15, "kT = 5 eV": 3.9e-14, "kT = 10 eV": 1.7e-13}, "agreement": "Its first level, at 8.69 eV, is 3% below ωB97M-V's vertical ionisation energy without its spin–orbit shift. Its peak is 16% above that on Hartree–Fock's levels, and its rate at kT = 3 eV is 29% above theirs."}, "in_ωB97M-V": {"dipole_moment_D": 0.19, "mean_polarisability_Å³": 20.1}, "atoms_in_ωB97X-D3(BJ)_Å": "Ru 0.000 0.000 0.000; I -1.306 -0.794 -2.030; I 1.530 1.138 1.680; C -0.735 -1.166 1.174; O -1.195 -1.899 1.912", "run_times": ["ωB97X-D3(BJ) relaxations of a neutral species, with its vibrations, and its single points in four functionals and with spin–orbit coupling, and its ions at that structure, its Hartree–Fock orbitals and its dipole in small fields, in PySCF (5 atoms): 3,045 s on 8 vCPUs (AMD EPYC).", "ωB97X-D3(BJ) single points of a neutral and its cation, with the neutral's Hartree–Fock orbitals and G0W0 levels, in PySCF (5 atoms): 131 s on 8 vCPUs (Intel Xeon)."]}